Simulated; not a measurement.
{"formula": "BaSc2(SeO3)4", "space_group": "P-1", "property": "barrier to an ion's migration", "of": {"ion": "Ba", "charge": 2, "mechanism": "vacancy", "path": "the easiest that leads in all three directions"}, "method": {"name": "r²SCAN in a supercell, on paths from nudged elastic bands in the learned potential PET-MAD", "program": "The DFT code, with UPET 0.3.1 and ASE 3.30 for the paths", "known_error": "For doubly charged ions in crystals without moments we have compared only four barriers with measurements, which plain r²SCAN missed by 0.1 to 0.3 eV, three of them too low; the highest of those barriers is about 2.7 eV."}, "notes": ["The barrier is the least energy, above the lowest form of one isolated vacancy, at which the hops that were found join into one network in three directions. The energy to make the vacancy, its binding to other defects, and zero-point motion are left out.", "The supercell has 76 atoms and repeats every 10.7 Å, with the crystal's lattice held. The vacancy is made by removing Ba²⁺, against a uniform background charge, so no polaron goes with it.", "The potential's own figures come from structures that the learned potential PET-MAD relaxed and DFT didn't. The potential was trained on r²SCAN, and has no notion of charge.", "The search follows a limited number of forms and hops, and can miss a lower path.", "Fixed settings of the search for hops, unless a run says otherwise: BFGS relaxes the defect's forms to 0.015 eV/Å or for 150 steps, whichever comes first. Each hop is first relaxed halfway along, in up to 5 of the roomiest ways past the atoms in between. Only hops that may bear on a barrier, and a few more, get a band, by one of those ways. Another way gets one only if its middle lies below that band's top, so a lower way can be missed. A band starts with 5 to 9 images between its ends, and has springs of 1 eV/Å² and the improved tangent. FIRE moves it to 0.3 eV/Å or for 25 steps, and then, with its top image climbing and looser limits for the others, to 0.04 eV/Å or for 80 steps. A band that passes a resting place is split there. A top image that hasn't settled is then moved on its own, by BFGS. A hop is given up if its ends relax to other places, if over 0.12 eV/Å is left on its top image, or if an atom jumps over 2.2 Å between images. In a larger cell BFGS relaxes each form and saddle to 0.01 eV/Å or for 110 steps, with a saddle kept from moving along its unstable mode, or along its band if none is found. It counts as lost there if its fastest atom's distance to one of its 4 nearest neighbours changes by over 0.3 Å. Any band still running 120 minutes into the search is stopped, and so is any relaxation at 180 minutes.", "Fixed settings of the denser bands in PET-MAD: up to 12 hops that still have no saddle, and may decide the easiest path or the barrier that was asked for, get such bands from two starts, and keep the lower. Those have 7 to 35 images between their ends, whatever number the run has set, and springs of 5 eV/Å². FIRE moves them whole for up to 250 steps, and only then do their top images climb, by BFGS. They are given up 220 minutes into the search, and in this potential the search's other two limits on time are 180 minutes longer than usual.", "Fixed settings of DFT's correction of a hop: it takes up to 10 quasi-Newton steps, which start from the potential's force constants and move no atom over 0.2 Å. They end once the next is predicted to change the energy by under 0.02 eV, or 0.06 after the last that is allowed, and that change is added. A saddle whose first forces reach 0.15 eV/Å (rms) is also tested by a step off it, if any step is left.", "The remaining notes are on the crystal's structure and ground state.", "The gap in r²SCAN is typically 20 to 30% too narrow, by our tests."], "caution": "Some of these results are doubtful; see the notes after them.", "structure": {"cell": {"a": 5.374, "b": 7.079, "c": 7.975, "alpha": 85.67, "beta": 89.52, "gamma": 85}, "sites": [["Ba", "1a", 0, 0, 0], ["Sc", "1b", 0, 0, 0.5], ["Sc", "1e", 0.5, 0.5, 0], ["Se", "2i", 0.0063, 0.5479, 0.735], ["Se", "2i", 0.4766, 0.1992, 0.687], ["O", "2i", 0.0231, 0.7119, 0.5721], ["O", "2i", 0.16, 0.6424, 0.8936], ["O", "2i", 0.2459, 0.9359, 0.2999], ["O", "2i", 0.2744, 0.03, 0.6782], ["O", "2i", 0.2976, 0.4155, 0.2095], ["O", "2i", 0.4368, 0.241, 0.895]], "relaxed_in": "r²SCAN", "starting_structure": "a calculated one from the Open Quantum Materials Database"}, "values": {"barrier_in_all_three_directions_eV": 5.62, "hops_calculated_in_DFT": [{"between": "two Ba sites", "length_Å": 7.08, "direction": "along b", "saddle_above_the_lowest_form_eV": 4.91}, {"between": "two Ba sites", "length_Å": 7.97, "direction": "along c", "saddle_above_the_lowest_form_eV": 5.62}], "neighbours_of_the_moving_ion": {"at_the_limiting_saddle": "3 O at 2.46 to 2.71 Å and 4 Se at 2.92 to 3.26 Å", "nearest_other_atom_there": "O at 2.94 Å", "nearest_O_there_had_they_not_moved": "1.81 to 3.60 Å", "nearest_O_when_it_is_on_its_lattice_site": "8 at 2.73 to 3.09 Å"}, "by_the_learned_potential_alone": {"barrier_in_all_three_directions_without_size_correction_eV": 5.51, "energies_along_the_limiting_hop_without_size_correction_eV": [0.0, 0.02, 0.06, 0.23, 1.03, 1.69, 1.97, 2.58, 3.57, 4.38, 4.57, 4.68, 5.07, 5.2, 5.26, 5.45, 5.51, 5.27, 4.75, 4.38, 4.27, 4.19, 4.0, 3.88, 3.8, 3.79, 3.84, 3.65, 3.5, 3.27, 2.87, 2.43, 1.78, 1.02, 0.36, 0.04, 0.0], "limiting_hop_bows_by_Å": 4.6}}, "ground_state": {"method": "r²SCAN", "program": "dft", "energy_above_hull_meV_per_atom": 0, "magnetic_order": "none"}, "notes_on_the_results": {"notes": ["The path also needs 1 other kind of hop, with a lower saddle, which this calculation left to the potential. The search tries no hop longer than 8.2 Å, and the 5.62 eV hop is nearly that long, so it may have missed a lower path. As the potential relaxes it, the path of the 5.62 eV hop bows 4.6 Å, so there may be other ways between its ends, which weren't followed.", "The barrier isn't corrected for the strain between the defect and its periodic copies, which is often worth 0.1 eV. The potential's correction, from a cell of 304 atoms (15.9 Å), wasn't applied, since not every form and saddle could be followed into that cell. With the larger cell's energies, the potential's own barrier would go from 5.51 to 6.21 eV. No elastic band was run there, and its forms and saddles were only relaxed again, so one of them may have turned into another. By a sum over point charges, the charge's interaction with its copies makes the barrier too low by about 2.4 eV divided by the static permittivity, which wasn't calculated.", "In the potential, and before any correction for the cell's size, the limiting hop has a resting place on the way, 1.73 eV below the saddle.", "On the potential's vacancy and saddle, r²SCAN found forces of 0.19 eV/Å (rms). Relaxing them in r²SCAN moved atoms by up to 0.10 Å. That took 1 step for the vacancy and 1 step for the saddle.", "Of 3 candidate hops, the potential has a finished band for each. With no correction for the cell's size, it has the limiting hop's top at 5.51 eV. The lowest hop that this calculation left to the potential is one of 5.37 Å along a, with its top at 0.98 eV.", "The easiest path, which crosses the crystal along a, takes 0.92 eV with a size correction, by a calculation that rests partly on structures which only the potential relaxed.", "The potential's own barrier is rough, as any over 3 eV is, since a potential learns few cells that are so squeezed.", "In the supercell the potential has 0.98 eV for the saddle that limits its own easiest path, and on the same structures, with no atom moved, a second potential, PET-OMat, has 1.18 eV."]}, "run_times": {"this_property": ["The learned potential PET-MAD, relaxations and nudged elastic bands for a vacancy's hops, then single points of the smaller cell in PET-OMat (75 atoms, at least 3 paths, minima and saddles relaxed again with 303 atoms): 2.3 h on 16 vCPUs (AMD EPYC).", "The learned potential PET-MAD, finite-difference Hessian to precondition DFT's steps, 3 runs (75 atoms): 52 to 99 s each on 4 vCPUs, summing to 4.0 min.", "r²SCAN single point, 16 runs (75 atoms, 1 k-point, charged cell): 17 to 27 s each on 4 vCPUs (AMD EPYC), summing to 5.6 min.", "Together these used 37 vCPU-hours."]}}